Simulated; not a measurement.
{"formula": "CsNiCuH6", "space_group": "P312", "property": "spin–orbit splittings at the band edges", "method": {"name": "r²SCAN with spin–orbit coupling", "program": "dft", "known_error": "In our tests on 11 semiconductors with no atom heavier than tellurium, r²SCAN's split-off energies were typically 5% under the measured ones (in Carrier and Wei, arXiv:cond-mat/0403409), while its gaps are usually too narrow, and its spin splittings have had only one test against measurement (Sakano et al., arXiv:1205.3005)."}, "notes": ["The bands, and so the gap, were made self-consistent with spin–orbit coupling, with no atom moved.", "Coordinates of k are in the reciprocal axes of the conventional cell."], "caution": "Some of these results are doubtful; see the notes after them.", "values": {"r²SCAN_gap_without_the_coupling_eV": 0.74, "r²SCAN_gap_with_the_coupling_eV": 0.69, "valence_top_at": "near k = (0, 0, 0.42)", "conduction_bottom_at": "near k = (0.33, 0.33, 0.04)", "valence_spin_splitting_meV": 23, "valence_spin_splitting_coefficient_α_eV_Å": 0.14, "conduction_spin_splitting_meV": 19}, "structure": {"cell": {"a": 4.504, "c": 6.199}, "sites": [["Cs", "1a", 0, 0, 0], ["Ni", "1d", "1/3", "2/3", 0.5], ["Cu", "1f", "2/3", "1/3", 0.5], ["H", "6l", 0.0304, 0.4081, 0.3605]], "relaxed_in": "r²SCAN", "starting_structure": "a calculated one from the Alexandria database"}, "ground_state": {"method": "r²SCAN", "program": "dft", "energy_above_hull_meV_per_atom": 39, "magnetic_order": "none"}, "notes_on_the_results": {"notes": ["r²SCAN's gap with the coupling, 0.69 eV, is well under HSE06's with spin–orbit coupling, 1.48, which can make the spin splittings many times too large.", "Without the coupling, neither edge is a threefold level that lies clear of the other bands, so no split-off energy is given.", "Spins at the valence edge: the band's two branches lie 23 meV apart. The edge lies 0.084 Å⁻¹ from A, where time reversal makes them meet, and 6.1 meV higher than the band there. Near A they part by 2αk, with a linear coefficient α of 0.14 eV Å along [0 0 1] and next to nothing across it. The spins keep mostly to one axis, along [0 0 1]. Their component along it makes up 100% of their squared length, with each direction of k weighted by its splitting squared. But the spin–orbit field that splits the branches keeps less to one axis than the spins do, since they follow it more fully along some axes than along others. The field's share, which is the largest α² over the sum of α² along α's three principal axes, is 96%, and counts as the overall share. Rashba's pattern makes up 0% of the spins' squared length, with the same weights.", "Spins at the conduction edge: the band's two branches lie 19 meV apart, with their spins along [0 0 1]. The edge is a valley away from the k-points at which time reversal makes them meet, so it has no linear coefficient. Of such points the band comes nearest to the edge at L, 339 meV higher, near which its branches part by 2αk, with α of 0.07 eV Å across [2 1 0] and next to nothing along it.", "The remaining notes are on the crystal's structure and ground state.", "At its size, the gap in r²SCAN is typically 20 to 40% too narrow, by our tests, and can be under half the real one."]}, "run_times": {"this_property": ["r²SCAN+SOC single point with band energies (9 atoms, 180 k-points, with a search for the band edges over many further k-points): 10 s on 16 vCPUs (Intel Xeon)."]}}